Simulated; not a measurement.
{"formula": "LiBH4", "space_group": "Pnma", "property": "band gap", "method": {"name": "HSE06, without phonons or spin–orbit coupling, but for the values that name the coupling", "program": "dft"}, "values": {"band_gap_eV": 8.43, "gap_type": "direct", "valence_top_at": "Γ", "conduction_bottom_at": "Γ", "least_direct_gap_eV": 8.43, "band_gap_with_spin_orbit_eV": 8.43}, "structure": {"cell": {"a": 7.189, "b": 4.369, "c": 6.548}, "sites": [["Li", "4c", 0.1563, 0.25, 0.1138], ["B", "4c", 0.3105, 0.25, 0.4257], ["H", "4c", 0.4038, 0.25, 0.2695], ["H", "4c", 0.4105, 0.25, 0.5757], ["H", "8d", 0.2099, 0.0258, 0.4243]], "relaxed_in": "r²SCAN", "starting_structure": "a calculated one from the Materials Project"}, "ground_state": {"method": "r²SCAN", "program": "dft", "energy_above_hull_meV_per_atom": 0, "band_gap_eV": 7.61, "magnetic_order": "none"}, "notes_on_the_results": {"notes": ["Spin–orbit coupling doesn't change the gap in r²SCAN on this structure, and so is taken not to change HSE06's."], "on_the_method": {"known_error": "In our tests on 19 crystals other than halides to which it gave over 6 eV, HSE06 missed the measured gap, mostly an edge of absorption, by 0.65 eV on average, and was usually too narrow."}}, "run_times": {"this_property": ["HSE06 single point with band energies (24 atoms, 45 k-points, bands at 8 k-points): 8 s on 16 vCPUs (AMD EPYC).", "r²SCAN+SOC single point with band energies (24 atoms, 48 k-points, with a search for the band edges over many further k-points): 6 s on 16 vCPUs (AMD EPYC).", "Together these used 3.7 vCPU-minutes.", "Of these, the runs added for a study of the band edges with spin–orbit coupling (methods run: r²SCAN+SOC) used 96 vCPU-seconds.", "A calculation may also rest on runs that weren't added for it."]}}